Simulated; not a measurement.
{"film": "amorphous In–Ga–Zn oxide (In:Ga:Zn = 1:4:1)", "defect": "one added H", "method": "Plane-wave PAW DFT in VASP 6.6.1, with the potentials In_d, Ga_d_GW, Zn, O and H, at 450 eV, in a periodic amorphous cell of about 72 metal atoms, made self-consistent at the one k-point (¼, ¼, ¼). Each run begins with a rough one in PBEsol, which in a charged cell gives a BRMIX warning, as it starts from neutral atoms. Every run is a single point at a structure that r²SCAN relaxed in our DFT code, in a cell that a learned potential had quenched. A defect's structure is a minimum from a search about one site. It needn't be the lowest there, nor its charge the stable one. The cell has one defect for about 100 O, and a uniform background cancels any charge. Its O are matched to the perfect film's by the least movement, which also names any vacant site, and a distance from the defect is from the nearest of that site and its H. The O K edge is the absorption of X-rays by one O's 1s electron, in the dipole approximation, as the mean of three polarisations. The cell is made self-consistent, without spin, with a whole 1s electron or half of one taken from that O and from the cell, in the meta-GGA r²SCAN or LAK. With that density held, the empty levels are found at four special k-points. A line's energy is its level, plus the cost in total energy of the whole hole in the same functional, plus one constant for each method, which puts crystalline ZnO's highest peak at 537.6 eV, the median of seven published spectra, which span 1.1 eV. Lines are Gaussians, 1 eV wide at half height, and there are no vibrations or excitations of a second electron. Everything is for 528 to 548 eV. The edge is where the cross-section first reaches 0.25 Mb, the mean energy is weighted by it, and a peak is a maximum that stands out by 3% of the highest. An initial-state shift is the depth of r²SCAN's 1s level with no hole, less the mean in the perfect cell. For that, the levels of the half of the atoms that lie furthest from the defect are aligned with the perfect cell's. The O is the hydroxyl's, or at a vacancy the one within 4 Å whose level the vacancy changes most, up or down. It's compared with the O at the same site of the perfect film. A film's spectrum would be the mean over all its O. The initial-state shifts aren't corrected for the charged defect's periodic images or background. In, Ga and Zn count as bonded to O within 2.65, 2.35 and 2.5 Å, and to H within 2.45, 2.2 and 2.25, and H to O within 1.3.", "film's_making": "The film is modelled by 8 cubic, periodic and stoichiometric cells of 174 atoms, with no surface and no hydrogen of their own. A learned potential cooled each from a melt, at 10 K/ps from 1,900 to 700 K, at no pressure. r²SCAN relaxed the cells to zero pressure, though a cube keeps a shear stress of about 1 GPa, and aged them: it put a vacancy (neutral, and +2) or a proton at each O, or a hydride beside each metal atom, relaxed, undid that and relaxed again, and kept any form that was over 0.04 eV lower with no O–O or metal–metal bond. A wider search can still find lower ones. A sputtered or ALD film isn't made so, and its structure may differ.", "known_errors": "At three sites in r²SCAN with a whole hole, a 3×3×3 mesh in place of the four k-points changed the cross-section by 1% on average, and moved the edge and peaks by at most 0.1 eV, though a faint peak can come or go. No larger cell was tried, and no second code has repeated a spectrum.", "lab_check": "Six measured peaks of crystalline β-Ga₂O₃, In₂O₃ and Mg(OH)₂ were compared with our nearest ones. On the scale that we had fixed beforehand, from the highest peaks of ZnO and MgO, r²SCAN's with a whole hole were 1.0 eV off on average, or 30% of the peaks' spacing, which misses our bar of 15%. That matched different peaks of MgO, so after seeing the spectra we set the scale here on ZnO alone. On it the miss is 0.5 eV (15%) with a whole hole in either functional, which is no fresh test. Half a hole does as well on the oxides, but gives no separate first peak in the hydroxide. The heights weren't checked, and we found no measured spectrum of a film like these or of a defect.", "series": "O K edges: added H atoms in amorphous In–Ga–Zn oxide (In:Ga:Zn = 1:4:1)", "cell": {"name": "cell 7, site 161", "atoms_with_no_defect": "In12 Ga48 Zn12 O102", "side_Å": 12.89, "film's_density_g/cm³": 5.53}, "charge": "+1", "hydrogen_is": "a hydroxyl", "atoms_within_4_Å_of_the_defect_or_described_below,_by_their_numbers_in_this_cell,_xyz_in_Å": "H 174: 0.00 0.00 0.00; O 124: 0.93 -0.39 -0.02; O 113: -1.52 0.10 0.42; Ga 57: 0.18 -1.50 1.79; Zn 66: 1.97 0.80 1.12; Zn 62: 1.50 -0.48 -1.83; O 143: 0.71 0.10 2.45; Ga 33: -2.36 -1.32 -0.35; O 136: -0.47 -2.65 0.50; O 141: 0.38 0.91 -2.69; O 122: 0.29 2.86 -0.29; Ga 28: -2.54 1.61 0.26; Ga 16: -0.44 2.42 -1.90; O 102: -1.64 -2.25 -1.76; O 167: -2.27 2.07 -1.57; O 161: 0.81 -2.12 -2.61; Zn 71: -0.80 -1.13 -3.27; Ga 35: 0.03 -3.41 -1.27; O 118: 1.83 -2.45 2.22; O 149: 3.69 -0.25 0.79; O 79: 2.55 2.56 1.26; O 117: -2.17 2.95 1.42; O 101: 3.27 0.11 -2.24; O 78: -3.64 -0.44 -1.57", "O": "atom 124", "is": "a hydroxyl's O", "neighbours_(and_how_many_O_each_metal_has)": "Zn at 1.90 Å (4 O), Zn at 1.95 Å (4 O), Ga at 2.26 Å (5 O); H at 1.005 Å", "from_the_defect_Å": 1.01, "in_the_perfect_film": "Zn at 1.88 Å (4 O), Ga at 1.89 Å (5 O), Zn at 1.99 Å (4 O), Ga at 2.15 Å (5 O)", "moved_from_there_Å": 0.85, "initial-state_shift_in_r²SCAN_eV": 0.21, "of_which_the_change_from_the_perfect_film_eV": 0.45, "absorption_in_the_perfect_film": {"cross-section_in_Mb_at_every_0.5_eV_from_528_eV": {"r²SCAN, whole hole": "0.00 0.00 0.00 0.00 0.00 0.00 0.01 0.03 0.09 0.23 0.51 0.82 0.89 0.73 0.66 0.67 0.65 0.63 0.75 0.96 1.06 1.07 0.99 0.86 0.73 0.61 0.57 0.57 0.53 0.48 0.52 0.53 0.47 0.44 0.38 0.33 0.32 0.33 0.37 0.38 0.35", "r²SCAN, half a hole": "0.00 0.00 0.00 0.00 0.00 0.01 0.02 0.06 0.13 0.24 0.43 0.71 0.84 0.77 0.72 0.68 0.65 0.64 0.68 0.78 0.92 1.13 1.28 1.23 1.04 0.89 0.80 0.72 0.64 0.66 0.70 0.64 0.60 0.55 0.48 0.42 0.41 0.44 0.46 0.43 0.40", "LAK, whole hole": "0.00 0.00 0.00 0.00 0.00 0.00 0.01 0.04 0.12 0.31 0.59 0.81 0.78 0.64 0.62 0.64 0.62 0.62 0.75 0.93 1.01 0.99 0.92 0.82 0.71 0.61 0.56 0.55 0.49 0.46 0.52 0.52 0.46 0.42 0.37 0.34 0.33 0.34 0.37 0.37 0.34"}, "peaks_in_eV_(and_Mb)": {"r²SCAN, whole hole": "533.8 (0.91), 538.3 (1.07), 543.3 (0.54)", "r²SCAN, half a hole": "534.0 (0.84), 539.1 (1.29), 542.9 (0.70), 546.9 (0.46)", "LAK, whole hole": "533.7 (0.83), 538.1 (1.01), 543.3 (0.53), 547.2 (0.38)"}, "edge_eV": {"r²SCAN, whole hole": 532.54, "r²SCAN, half a hole": 532.53, "LAK, whole hole": 532.38}, "mean_energy_eV": {"r²SCAN, whole hole": 539.19, "r²SCAN, half a hole": 539.6, "LAK, whole hole": 539.16}}, "absorption_with_the_defect": {"cross-section_in_Mb_at_every_0.5_eV_from_528_eV": {"r²SCAN, whole hole": "0.00 0.00 0.00 0.00 0.00 0.00 0.00 0.00 0.01 0.02 0.07 0.16 0.30 0.48 0.60 0.75 0.91 0.90 0.79 0.86 1.06 1.17 1.16 1.11 1.26 1.31 0.99 0.65 0.51 0.45 0.42 0.41 0.38 0.36 0.41 0.48 0.45 0.43 0.42 0.40 0.38", "r²SCAN, half a hole": "0.00 0.00 0.00 0.00 0.00 0.00 0.00 0.01 0.02 0.05 0.10 0.17 0.25 0.36 0.51 0.66 0.75 0.74 0.65 0.71 0.83 0.89 0.91 0.95 1.13 1.44 1.49 1.27 1.03 0.85 0.75 0.62 0.50 0.48 0.57 0.57 0.55 0.54 0.51 0.51 0.47", "LAK, whole hole": "0.00 0.00 0.00 0.00 0.00 0.00 0.00 0.00 0.01 0.03 0.07 0.17 0.31 0.48 0.59 0.74 0.92 0.89 0.77 0.84 1.04 1.14 1.11 1.04 1.22 1.32 0.98 0.62 0.49 0.43 0.40 0.40 0.38 0.35 0.39 0.47 0.45 0.43 0.42 0.39 0.37"}, "peaks_in_eV_(and_Mb)": {"r²SCAN, whole hole": "536.2 (0.93), 538.7 (1.18), 540.3 (1.34), 545.5 (0.48)", "r²SCAN, half a hole": "536.2 (0.77), 540.8 (1.52), 545.2 (0.58)", "LAK, whole hole": "536.2 (0.94), 538.6 (1.14), 540.3 (1.34), 545.6 (0.48)"}, "edge_eV": {"r²SCAN, whole hole": 533.83, "r²SCAN, half a hole": 533.99, "LAK, whole hole": 533.8}, "mean_energy_eV": {"r²SCAN, whole hole": 539.94, "r²SCAN, half a hole": 540.65, "LAK, whole hole": 539.93}}, "change_from_the_perfect_film_eV": {"edge": {"r²SCAN, whole hole": 1.3, "r²SCAN, half a hole": 1.46, "LAK, whole hole": 1.42}, "mean energy": {"r²SCAN, whole hole": 0.75, "r²SCAN, half a hole": 1.04, "LAK, whole hole": 0.76}}, "run_times": ["r²SCAN ground state, with core levels and field gradients, in VASP, 2 runs (174 to 175 atoms): 881 to 944 s each on 16 vCPUs (AMD EPYC).", "r²SCAN single point with a core hole, and its absorption at that density, in VASP, 2 runs (174 to 175 atoms): 2,340 to 2,408 s each on 16 vCPUs (AMD EPYC, Intel Xeon).", "r²SCAN single point with half a core hole, and its absorption at that density, in VASP, 2 runs (174 to 175 atoms): 2,203 to 2,463 s each on 16 vCPUs (AMD EPYC, Intel Xeon).", "LAK single point with a core hole, and its absorption at that density, in VASP, 2 runs (174 to 175 atoms): 2,547 to 3,054 s each on 16 vCPUs (Intel Xeon).", "LAK ground state, with core levels and field gradients, in VASP, 2 runs (174 to 175 atoms): 673 to 716 s each on 16 vCPUs (AMD EPYC, Intel Xeon)."]}